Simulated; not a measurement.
{"formula": "LaPO4", "space_group": "P2_1/c", "property": "the elastic constants, and the bulk, shear and Young's moduli", "method": {"name": "small strains, starting from the crystal as relaxed in revTPSS", "program": "VASP 6.6.1", "run_in": "revTPSS", "as_run": ["VASP strained the relaxed crystal, in revTPSS."], "by_quantity": ["bulk modulus: revTPSS, Hill's mean"], "in_general": "The cell is strained slightly along each independent direction, its atoms are relaxed, and the elastic constants are read from the stresses, in the ground state's own method and magnetic order. The moduli are Hill's means for a dense polycrystal at 0 K. They say how a perfect crystal gives at first, and nothing of when it yields or breaks. Our DFT code, VASP or ABINIT gives the forces and stresses, and our own scripts fit the constants to them. Outside our DFT code they also relax the atoms, and they correct VASP's stress for its cutoff."}, "notes": ["VASP strained the relaxed crystal, in revTPSS."], "structure": {"cell": {"a": 6.495, "b": 7.106, "c": 8.298, "beta": 126.31}, "sites": [["La", "4e", 0.1814, 0.1604, 0.2831], ["P", "4e", 0.3071, 0.6642, 0.1947], ["O", "4e", 0.1142, 0.669, 0.6187], ["O", "4e", 0.1949, 0.5071, 0.2503], ["O", "4e", 0.3295, 0.6087, 0.025], ["O", "4e", 0.4179, 0.2159, 0.1292]], "relaxed_in": "revTPSS", "starting_structure": "a measured one from the Crystallography Open Database"}, "values": {"bulk_modulus_in_GPa": 110, "shear_modulus_in_GPa": 52, "Young's_modulus_in_GPa": 134}, "notes_on_the_results": {"notes": ["Elastic constants in GPa (atoms relaxed under strains of about 1%, x along a and y in the plane of a and b): C₁₁ = 248, C₁₂ = 70.5, C₁₃ = 67.0, C₂₂ = 196, C₂₃ = 63.9, C₃₃ = 174, C₄₄ = 44.3, C₅₅ = 43.9, C₆₆ = 45.7, C₁₅ = −2.8, C₂₅ = −16.5, C₃₅ = −16.7, C₄₆ = −12.1.", "A polycrystal, by Hill's mean: bulk modulus 110 GPa, shear modulus 51.7 GPa, Young's modulus 134 GPa, Poisson's ratio 0.30."]}, "run_times": {"this_calculation": ["The learned potential PET-OMat, finite-difference Hessian to precondition DFT's relaxation, 9 runs (24 atoms): 10 to 18 s each on 4 vCPUs (AMD EPYC), summing to 2.4 min.", "VASP, revTPSS relaxation in a fixed cell for the elastic constants, 9 runs (24 atoms, 60 k-points): from 9.5 min (3 steps) to 30 min (5 steps) on 16 vCPUs, summing to 2.5 h.", "Together these used 41 vCPU-hours."]}}